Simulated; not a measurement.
{"material": "Al(001) on CoSi₂(110) (fluorite structure)", "family": "metal films on ceramics with which they would react", "design": {"metal": "Al(001)", "substrate": "CoSi2(110)"}, "interface": "Al(001) on CoSi₂(110) (fluorite structure)", "metal_structure": "fcc", "model": "A clean film on a clean face, at 0 K. It is strained to a common cell with at least six of its atoms to a layer, and never to a smaller one or a multiple of that, even where the two lattices match, so it usually meets the face at many different sites. The work of adhesion is the work to part them, or twice the metal's surface energy if that is less. The contact angle follows from it by the Young–Dupré equation.", "method": "r²SCAN+rVV10 with PAW at 450 eV, in the DFT code. The learned potential PET-MAD searched for the face's reconstruction and the film's placing, and DFT relaxed the lowest that it found, with the ceramic's lower half held and the film's outer layers rigid. There is no dipole correction. Each material's crystal and surface energy, and an insulator's band edges, were calculated once beforehand, and aren't among this design's timed runs.", "check_against_measurements": {"summary": "This method failed its check. On 45 pairs that would react, changes in the work of adhesion were 1.3 J/m² from those of liquid drops, mostly read at second hand, where 0.45 was allowed and predicting none gives 0.94. Under half of the large changes had the right sign. The drops' works were divided by 0.78, for temperature. A real drop lies on the products of its reaction, while this film lies on the unreacted crystal. The angle was not scored, and the height and any barrier are unchecked.", "properties": {}}, "known_limit": "The work to part is the strained film's, while the metal's surface energy is the unstrained one. The contact angle, the cap on the work of adhesion and any interface energy therefore mix the two, and may be biased where the strain changes the film's area by over 5%, as it does in this cell. The size of that bias wasn't calculated.", "caution": "Some of these results are doubtful; see the notes after them.", "work_of_adhesion_J_per_m2": 2.39, "work_to_part_J_per_m2": 2.85, "work_to_part_before_sides_relax_J_per_m2": 3.0, "work_to_part_by_PET_MAD_J_per_m2": 2.39, "given_back_as_sides_relax_J_per_m2": {"film": 0.05, "ceramic": 0.1}, "contact_angle_degrees": 0, "metal_surface_energy_J_per_m2": 1.2, "ceramic_surface_energy_mean_of_both_faces_J_per_m2": 2.19, "first_layer_above_highest_ceramic_atom_angstrom": 1.94, "first_layer_to_nearest_ceramic_atom": {"Al–Si": {"least_angstrom": 2.5, "mean_angstrom": 2.6, "film_atoms": 8, "film_atoms_near_the_least": 8, "near_means_within_angstrom": 0.35}, "Al–Co": {"least_angstrom": 2.4, "mean_angstrom": 2.64, "film_atoms": 8, "film_atoms_near_the_least": 7, "near_means_within_angstrom": 0.35}}, "in_the_top_angstrom_of_a_cell_of_the_bare_face": "1 Co and 2 Si", "area_angstrom2": 59.8, "film_principal_strains": [-0.0021, -0.0592], "angle_as_laid_between_film_shortest_in_plane_bond_and_face_shortest_repeat_degrees": 0.0, "k_mesh": [5, 2, 1], "crystals": ["CoSi₂ is indexed in Fm-3m, with a = 5.308 Å, as DFT relaxed it. It started from the Crystallography Open Database's entry 1008148, which PET-MAD relaxed first."], "structure_relaxed_by_PET_MAD": {"cell_angstrom": [[0.0, 5.308, 0.0], [-11.259, 0.0, 0.0], [0.0, 0.0, 26.884]], "elements": ["Si", "Si", "Si", "Si", "Si", "Si", "Co", "Co", "Co", "Si", "Si", "Si", "Si", "Si", "Si", "Co", "Co", "Co", "Si", "Si", "Si", "Si", "Si", "Si", "Co", "Co", "Co", "Si", "Si", "Si", "Si", "Si", "Si", "Co", "Co", "Co", "Si", "Si", "Si", "Si", "Si", "Si", "Co", "Co", "Co", "Al", "Al", "Al", "Al", "Al", "Al", "Al", "Al", "Al", "Al", "Al", "Al", "Al", "Al", "Al", "Al", "Al", "Al", "Al", "Al", "Al", "Al", "Al", "Al", "Al", "Al", "Al", "Al", "Al", "Al", "Al", "Al"], "positions_angstrom": [[-5.623, 3.995, 5.572], [-1.87, 3.995, 5.572], [-9.376, 3.995, 5.572], [-5.623, 1.321, 5.571], [-1.87, 1.321, 5.571], [-9.376, 1.321, 5.571], [-7.499, 0.004, 5.5], [-3.746, 0.004, 5.5], [-11.252, 0.004, 5.5], [-7.502, 1.316, 7.375], [-3.749, 1.316, 7.375], [-11.255, 1.316, 7.375], [-7.502, 3.996, 7.374], [-3.749, 3.996, 7.374], [-11.255, 3.996, 7.374], [-5.626, 2.656, 7.408], [-1.873, 2.656, 7.408], [-9.379, 2.656, 7.408], [-5.63, 3.981, 9.267], [-1.876, 3.981, 9.267], [-9.383, 3.981, 9.267], [-5.63, 1.327, 9.267], [-1.876, 1.327, 9.267], [-9.383, 1.327, 9.267], [-7.506, 0.0, 9.267], [-3.753, 0.0, 9.267], [0.0, 0.0, 9.267], [-7.515, 1.296, 11.168], [-3.742, 1.296, 11.168], [-11.259, 1.316, 11.134], [-7.515, 4.008, 11.167], [-3.744, 4.008, 11.167], [-11.26, 3.989, 11.131], [-5.63, 2.652, 11.123], [-1.894, 2.653, 11.173], [-9.369, 2.652, 11.173], [-5.627, 3.928, 12.931], [-1.854, 3.983, 12.985], [-9.401, 3.985, 12.983], [-5.628, 1.369, 12.926], [-1.856, 1.321, 12.984], [-9.4, 1.32, 12.985], [-7.481, -0.005, 13.199], [-3.774, -0.006, 13.2], [-11.258, -0.004, 13.072], [-8.174, 1.33, 15.238], [-5.632, 2.648, 15.187], [-3.086, 1.333, 15.236], [-11.257, 1.337, 15.087], [-8.174, 3.976, 15.236], [-5.631, 5.305, 15.02], [-3.087, 3.979, 15.235], [-11.254, 3.971, 15.086], [-9.854, 2.672, 17.188], [-7.055, 2.662, 17.411], [-4.204, 2.66, 17.408], [-1.403, 2.668, 17.187], [-9.848, 0.017, 17.179], [-7.027, 0.006, 17.387], [-4.232, 0.006, 17.387], [-1.414, 0.013, 17.176], [-8.444, 1.34, 19.389], [-5.629, 1.34, 19.389], [-2.814, 1.34, 19.389], [-11.258, 1.34, 19.389], [-8.444, 3.994, 19.389], [-5.629, 3.994, 19.389], [-2.814, 3.994, 19.389], [-11.258, 3.994, 19.389], [-9.851, 2.667, 21.384], [-7.036, 2.667, 21.384], [-4.221, 2.667, 21.384], [-1.406, 2.667, 21.384], [-9.851, 0.013, 21.384], [-7.036, 0.013, 21.384], [-4.221, 0.013, 21.384], [-1.406, 0.013, 21.384]]}, "structure_relaxed_by_DFT": {"cell_angstrom": [[0.0, 5.308, 0.0], [-11.259, 0.0, 0.0], [0.0, 0.0, 26.884]], "elements": ["Si", "Si", "Si", "Si", "Si", "Si", "Co", "Co", "Co", "Si", "Si", "Si", "Si", "Si", "Si", "Co", "Co", "Co", "Si", "Si", "Si", "Si", "Si", "Si", "Co", "Co", "Co", "Si", "Si", "Si", "Si", "Si", "Si", "Co", "Co", "Co", "Si", "Si", "Si", "Si", "Si", "Si", "Co", "Co", "Co", "Al", "Al", "Al", "Al", "Al", "Al", "Al", "Al", "Al", "Al", "Al", "Al", "Al", "Al", "Al", "Al", "Al", "Al", "Al", "Al", "Al", "Al", "Al", "Al", "Al", "Al", "Al", "Al", "Al", "Al", "Al", "Al"], "positions_angstrom": [[-5.623, 3.995, 5.572], [-1.87, 3.995, 5.572], [-9.376, 3.995, 5.572], [-5.623, 1.321, 5.571], [-1.87, 1.321, 5.571], [-9.376, 1.321, 5.571], [-7.499, 0.004, 5.5], [-3.746, 0.004, 5.5], [-11.252, 0.004, 5.5], [-7.502, 1.316, 7.375], [-3.749, 1.316, 7.375], [-11.255, 1.316, 7.375], [-7.502, 3.996, 7.374], [-3.749, 3.996, 7.374], [-11.255, 3.996, 7.374], [-5.626, 2.656, 7.408], [-1.873, 2.656, 7.408], [-9.379, 2.656, 7.408], [-5.63, 3.981, 9.267], [-1.876, 3.981, 9.267], [-9.383, 3.981, 9.267], [-5.63, 1.327, 9.267], [-1.876, 1.327, 9.267], [-9.383, 1.327, 9.267], [-7.506, 0.0, 9.267], [-3.753, 0.0, 9.267], [0.0, 0.0, 9.267], [-7.519, 1.301, 11.148], [-3.744, 1.301, 11.148], [-11.261, 1.318, 11.11], [-7.519, 4.007, 11.148], [-3.743, 4.007, 11.148], [-11.261, 3.989, 11.11], [-5.631, 2.654, 11.114], [-1.885, 2.654, 11.179], [-9.378, 2.654, 11.179], [-5.632, 3.952, 12.891], [-1.854, 3.999, 12.961], [-9.409, 4.0, 12.961], [-5.631, 1.356, 12.892], [-1.854, 1.307, 12.96], [-9.409, 1.307, 12.96], [-7.495, 0.001, 13.173], [-3.767, 0.0, 13.173], [-11.261, -0.0, 13.043], [-8.155, 1.34, 15.178], [-5.63, 2.653, 15.089], [-3.107, 1.339, 15.178], [-11.261, 1.332, 15.035], [-8.155, 3.977, 15.179], [-5.63, 5.308, 14.995], [-3.105, 3.977, 15.179], [-11.26, 3.981, 15.038], [-9.846, 2.646, 17.111], [-7.044, 2.666, 17.292], [-4.216, 2.666, 17.293], [-1.415, 2.655, 17.11], [-9.844, -0.007, 17.119], [-7.041, 0.012, 17.32], [-4.217, 0.012, 17.32], [-1.414, 0.001, 17.12], [-8.444, 1.338, 19.282], [-5.629, 1.338, 19.282], [-2.814, 1.338, 19.282], [-11.258, 1.338, 19.282], [-8.444, 3.992, 19.282], [-5.629, 3.992, 19.282], [-2.814, 3.992, 19.282], [-11.258, 3.992, 19.282], [-9.851, 2.665, 21.277], [-7.036, 2.665, 21.277], [-4.221, 2.665, 21.277], [-1.407, 2.665, 21.277], [-9.851, 0.011, 21.277], [-7.036, 0.011, 21.277], [-4.221, 0.011, 21.277], [-1.407, 0.011, 21.277]]}, "work_of_adhesion_is_capped": "The calculated work to part is larger than the metal's own work of cohesion, so the work of adhesion is the latter. The work to part is the interface's, and a margin of under about 0.1 J/m² doesn't settle which would break first.", "notes_on_the_results": {"warnings": ["The first layer's atoms have moved sideways against one another by 0.6 Å in rms, so that layer has turned or rearranged under the rest of the film, and the results are for that structure. In PET-MAD this placing takes 2.39 J/m² to part, against a median of 2.39 for all 16.", "By PET-MAD's energies of known phases, these two would react, by 0.05 eV an atom. This is their contact before any new phase has grown."]}, "run_times": ["search of a film's placings with PET-MAD (77 atoms): 74 s on 16 vCPUs (AMD EPYC).", "r²SCAN+rVV10 relaxation of a slab, 5 runs (32 to 77 atoms): 29 to 95 s each on 16 vCPUs (AMD EPYC, Intel Xeon)."]}